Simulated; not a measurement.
{"series": "(CH3)3CN* → CH3C(CH3)N* + CH3*, on the clean faces of conductors", "what_changes": "the face", "about": "These values are gathered from the members' own records, and the series may have further members that aren't given here. A pair of members is compared in the methods that have both. The methods disagree on it if two put it in opposite orders, each by more than any stated margin, and it's otherwise too close to tell if one is within that margin. Signs are counted likewise. A percentage is null where the mean size is within the margin. Agreement between methods doesn't show that they're right.", "quantities": [{"quantity": "the reaction's energy, in eV", "methods_and_checks": ["Plane-wave PAW DFT. rev-vdW-DF2 made the structures and vibrations, from starts that learned potentials proposed, and r²SCAN+rVV10, optB88-vdW and RPBE are single points on those structures. optB88-vdW is close kin to rev-vdW-DF2, so their agreement shows little, and RPBE has no dispersion, so it binds large fragments too weakly. A star marks what is adsorbed. Each fragment is alone in its cell on a clean face, where a film that grows is crowded and rough. Energies are electronic, with no zero-point energy unless they say so. Against 9 binding energies of H, O and small molecules on Ru, Rh and Ir, derived from measurements, the mean absolute error was 0.33 eV (29% of the mean size) in rev-vdW-DF2, 0.49 (43%) in r²SCAN+rVV10, 0.33 (29%) in optB88-vdW and 0.29 (25%) in RPBE. In rev-vdW-DF2, all of them were too strong. RPBE's error is mostly that of NH₃ and two alkanes, which it binds too weakly or not at all. In rev-vdW-DF2, 7 differences between them of over 0.2 eV (0.61 on average) were 25% off, and 100% had the right sign. So rev-vdW-DF2 missed our pass mark (0.2 eV and 25%, with differences under 50% off and 85% right in sign). Trends between faces are barely tested. No measured case had a halogen, a precursor or a large ligand, or was on Mo or a compound."], "members": [{"member": "hexagonal MoSi₂(10-11)", "rev-vdW-DF2": -0.22, "r²SCAN+rVV10": -0.41, "optB88-vdW": -0.2, "RPBE": -0.47}, {"member": "ε-TaN(10-11)", "rev-vdW-DF2": -0.13, "r²SCAN+rVV10": -0.18, "optB88-vdW": -0.17, "RPBE": -0.31}], "agreement": {"margin": 0.05, "all methods but RPBE": {"on_each_member's_sign": {"agree": 2, "disagree": 0}, "on_each_pair's_order": {"agree": 0, "disagree": 0, "too_close_to_tell": 1}}, "all methods": {"on_each_member's_sign": {"agree": 2, "disagree": 0}, "on_each_pair's_order": {"agree": 0, "disagree": 0, "too_close_to_tell": 1}}, "r²SCAN+rVV10 against rev-vdW-DF2": {"on_each_member's_sign": {"agree": 2, "disagree": 0}, "on_each_pair's_order": {"agree": 1, "disagree": 0}, "mean_difference": -0.12, "mean_absolute_difference_as_percent_of_the_mean_size": 68.6, "mean_absolute_difference_in_changes_between_members_as_percent_of_their_mean_size": 155.6}, "optB88-vdW against rev-vdW-DF2": {"on_each_member's_sign": {"agree": 2, "disagree": 0}, "on_each_pair's_order": {"agree": 0, "disagree": 0, "too_close_to_tell": 1}, "mean_difference": -0.01, "mean_absolute_difference_as_percent_of_the_mean_size": 17.1, "mean_absolute_difference_in_changes_between_members_as_percent_of_their_mean_size": 66.7}, "RPBE against rev-vdW-DF2": {"on_each_member's_sign": {"agree": 2, "disagree": 0}, "on_each_pair's_order": {"agree": 1, "disagree": 0}, "mean_difference": -0.215, "mean_absolute_difference_as_percent_of_the_mean_size": 122.9, "mean_absolute_difference_in_changes_between_members_as_percent_of_their_mean_size": 77.8}}}, {"quantity": "the barrier, as the rise from the reactants to the highest of them, the top and the products, in eV", "methods_and_checks": ["Plane-wave PAW DFT. rev-vdW-DF2 made the structures and vibrations, from starts that learned potentials proposed, and r²SCAN+rVV10, optB88-vdW and RPBE are single points on those structures. optB88-vdW is close kin to rev-vdW-DF2, so their agreement shows little, and RPBE has no dispersion, so it binds large fragments too weakly. A star marks what is adsorbed. Each fragment is alone in its cell on a clean face, where a film that grows is crowded and rough. Energies are electronic, with no zero-point energy unless they say so. Against 15 barriers of small molecules on Ru, Rh, Ir and NiAl, derived from measurements (three are those of functionals that match molecular beams, one of them RPBE), the mean absolute error was 0.41 eV (46% of the mean size) in rev-vdW-DF2, 0.50 (55%) in r²SCAN+rVV10, 0.35 (39%) in optB88-vdW and 0.16 (18%) in RPBE. On average rev-vdW-DF2 put the 7 from the gas 0.56 eV (77%) too low, the 5 splittings on the surface 0.29 eV (31%) too low and the 3 recombinations 0.28 eV (22%) too high. In rev-vdW-DF2, 29 differences between them of over 0.2 eV (0.87 on average) were 58% off, and 86% had the right sign. So rev-vdW-DF2 missed our pass mark (0.2 eV and 25%, with differences under 50% off and 85% right in sign). RPBE met it. Trends between faces are barely tested. No measured case had a halogen, a precursor or a large ligand, or was on Mo or a silicide."], "members": [{"member": "hexagonal MoSi₂(10-11)", "rev-vdW-DF2": 2.04, "r²SCAN+rVV10": 2.08, "optB88-vdW": 2.04, "RPBE": 1.98}, {"member": "ε-TaN(10-11)", "rev-vdW-DF2": 1.09, "r²SCAN+rVV10": 1.15, "optB88-vdW": 1.1, "RPBE": 1.16}], "agreement": {"margin": 0.05, "all methods but RPBE": {"on_each_member's_sign": {"agree": 2, "disagree": 0}, "on_each_pair's_order": {"agree": 1, "disagree": 0}}, "all methods": {"on_each_member's_sign": {"agree": 2, "disagree": 0}, "on_each_pair's_order": {"agree": 1, "disagree": 0}}, "r²SCAN+rVV10 against rev-vdW-DF2": {"on_each_member's_sign": {"agree": 2, "disagree": 0}, "on_each_pair's_order": {"agree": 1, "disagree": 0}, "mean_difference": 0.05, "mean_absolute_difference_as_percent_of_the_mean_size": 3.2, "mean_absolute_difference_in_changes_between_members_as_percent_of_their_mean_size": 2.1}, "optB88-vdW against rev-vdW-DF2": {"on_each_member's_sign": {"agree": 2, "disagree": 0}, "on_each_pair's_order": {"agree": 1, "disagree": 0}, "mean_difference": 0.005, "mean_absolute_difference_as_percent_of_the_mean_size": 0.3, "mean_absolute_difference_in_changes_between_members_as_percent_of_their_mean_size": 1.1}, "RPBE against rev-vdW-DF2": {"on_each_member's_sign": {"agree": 2, "disagree": 0}, "on_each_pair's_order": {"agree": 1, "disagree": 0}, "mean_difference": 0.005, "mean_absolute_difference_as_percent_of_the_mean_size": 4.2, "mean_absolute_difference_in_changes_between_members_as_percent_of_their_mean_size": 13.7}}}]}